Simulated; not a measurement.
{"formula": "AcBr3", "space_group": "P6_3/m", "property": "electric field gradients and quadrupole couplings", "method": {"name": "r²SCAN+rVV10", "program": "dft", "known_error": "In our tests on 74 crystals, 83 quadrupole couplings of various elements lay typically 10% from the measured ones, and within 25% four times in five, though small ones can be far off."}, "notes": ["The gradients are for atoms at rest. Vzz is the tensor's principal value of largest size. A coupling is the size of eQVzz/h, for the isotope's tabulated quadrupole moment Q (Stone, IAEA, INDC(NDS)-0833, 2021).", "We haven't compared a gradient at Ac with measurement, so the known error doesn't cover it.", "The values leave out spin–orbit coupling.", "The remaining notes are on the crystal's structure and ground state.", "The gap of a halide in r²SCAN+rVV10 is typically 25 to 35% too narrow, by our tests.", "With spin–orbit coupling a gap in r²SCAN+rVV10 is usually too narrow, so it needn't be nearer the real one than the gap without."], "caution": "The crystal's structure or ground state is in some doubt; see the notes after the results.", "values": {"sites": {"Ac": {"Vzz_1e21_V_per_m2": -5.66, "asymmetry": 0.0}, "Br": {"Vzz_1e21_V_per_m2": -7.47, "asymmetry": 0.51, "Vzz_axis": "at right angles to c", "isotope": "79Br", "quadrupole_coupling_size_MHz": 55.7, "highest_NQR_line_MHz": 29.1}}}, "structure": {"cell": {"a": 8.08, "c": 4.707}, "sites": [["Ac", "2c", "1/3", "2/3", 0.25], ["Br", "6h", 0.3826, 0.0857, 0.25]], "relaxed_in": "r²SCAN+rVV10", "starting_structure": "a measured one from the Crystallography Open Database"}, "ground_state": {"method": "r²SCAN+rVV10", "program": "dft", "energy_above_hull_meV_per_atom": 0, "magnetic_order": "none"}, "notes_on_the_results": {"notes": ["By Löwdin's projections, Br's p orbital along the axis of Vzz holds 1.82 electrons, and the two across it 1.74 each on average. These counts move charge from anions to cations, so they compare only between sites with like neighbours, and to about 0.03 electron. In our tests an imbalance of under 0.2 electron followed the gradient poorly.", "The remaining notes are on the crystal's structure and ground state.", "Only estimates put some other structures of this formula higher, so one may still be lower. They rest partly on a stored DFT result in the DFT code's r²SCAN+D4, shifted by a fit to the scale of the DFT code's r²SCAN+rVV10, and partly on a structure that a learned potential relaxed, and DFT didn't."]}, "run_times": {"this_property": ["r²SCAN+rVV10 single point with electric field gradients (8 atoms, 200 k-points): 22 s on 4 vCPUs (AMD EPYC).", "r²SCAN+rVV10 single point (8 atoms, 200 k-points): 28 s on 4 vCPUs (AMD EPYC).", "Together these used 3.3 vCPU-minutes."]}}